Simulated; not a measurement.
{"film": "hydrogenated amorphous silicon, with 10% H", "guest": "La", "method": "Plane-wave PAW DFT in our DFT code, at Γ, in fixed periodic cells with one added atom of the guest. Many starts were proposed by a learned potential, and r²SCAN found every structure here, with a cutoff of 330 eV, coarse grids and a held total spin. Energies are single points at those structures, with a free spin and the program's search for lower electronic states, in r²SCAN, r²SCAN+rVV10 and PBEsol at 570 eV, and in HSE06 and DD-PBE0 at 510 eV. (The cutoffs are smooth, and the program's warnings quote their upper ends, 10% higher.) Another method may prefer another site, spin or path than r²SCAN's. DD-PBE0 is PBE0 with 1/ε∞ of exact exchange, here 0.09. A full shell with a wide gap was tested for a magnetic state only in r²SCAN. There is no spin–orbit coupling, and no thermal or zero-point term. A cell's highest filled and lowest empty Kohn–Sham levels are given where they lie at the guest, shifted for its images, which can put them outside the gap.", "cells": "The film is modelled by 6 periodic cells, with no surface, which were chosen from 20 for a low energy, a wide gap and few dangling bonds. First learned NEP potentials quenched them from the melt at a median rate of about 20 K/ps and a chosen density, with springs against gas molecules, and the learned PET-MAD-S 1.6 annealed those. r²SCAN, in an earlier build of our DFT code, then aged each by keeping whichever of over 100 local disturbances lowered it, and r²SCAN+rVV10 relaxed it to zero stress. This record uses 3 of them.", "check_against_measurements": "We found no measured energy of solution or charge level to check these against. Ten ions' bonds in silica, two silicate glasses and As₂Se₃ were a mean of 3.7% from those in X-ray absorption, and mostly too long, which missed our mark of 3%. The measured ions have compensating charges nearby, which these lack, and six are in a glass of another composition.", "known_errors": "Cells scatter by a median 0.14 eV, and in 10 trials another seed's first search moved the stablest energy by a mean of 0.15 eV (each about 6% of a typical one), and at worst by 0.65 eV. In cells four times as large, 9 energies at charge +1 moved by a mean of 0.02 eV (about 1%), 16 at +2 by 0.10 eV (2%), and 10 at higher charges by 0.25 eV (5%), and at worst by 0.53 eV. About a tenth of charged sites have a potential that is centred away from the guest, and can be further off. VASP's r²SCAN, at the same structures, differed from 21 energies of solution by a mean of 0.04 eV (1.5%). A search twice as hard found a site over 0.1 eV lower for 16 of 81 charges, and ended that much higher for 3. Real films have rarer and deeper sites, and other defects, than a few small cells do, and their density may differ.", "film_alone": {"atoms_in_a_cell": {"H": 12, "Si": 108}, "density_g_per_cm3": 2.16, "r²SCAN_permittivity_at_Γ_as_a_median_of_three_cells": {"static": 11.52, "optical": 11.04}, "gap_at_Γ_eV": {"r²SCAN": 1.27, "r²SCAN+rVV10": 1.26, "PBEsol": 1.04, "HSE06": 1.65, "DD-PBE0": 1.51}}, "definitions": "An energy of solution is that of moving one atom from its own crystal (fcc La, relaxed in each semilocal method on a dense mesh), or from the vacuum, to the lowest site found in a cell. Any electrons go to or from the middle of that method's gap. A real contact sets another Fermi level, and each eV higher adds the charge × 1 eV, so a negative energy needn't mean that the metal dissolves. A charge is the whole cell's, and needn't be the guest's oxidation state. Its images are corrected by Kumagai and Oba's scheme. Charges from 0 to +3 were tried. A learned potential relaxed over 100 starts in a cell, in its voids and its bonds, and at each charge r²SCAN relaxed the lowest few and some others. The guest replaces no atom, so a slow reaction with the film could end lower. A charge has values only if r²SCAN leaves no loose electron, hole or spin in the film in at least half of the cells, though the film's own bonds may take up or give a pair of electrons. A level under 0 or over the gap lies in a band. Two of the film's atoms count as bonded up to 0.33 Å over their covalent radii's sum, unless both are Si, Ge, B or P and they share two or more N, O or C neighbours. A bond is listed as broken or made only if their distance also changes by over 0.5 Å, and a metal's contacts with metals, Si or Ge aren't listed.", "stablest_charge_at_mid-gap": {"r²SCAN": "+1", "r²SCAN+rVV10": "+1", "PBEsol": "+1", "HSE06": "+1", "DD-PBE0": "+1"}, "its_mean_energy_of_solution_eV": {"from_its_crystal": {"r²SCAN+rVV10": -2.23, "PBEsol": -1.99}, "from_the_free_atom": {"r²SCAN": -5.98, "r²SCAN+rVV10": -6.44, "PBEsol": -6.74, "HSE06": -5.84, "DD-PBE0": -5.9}}, "references'_moments_μB": {"the_free_atom": {"r²SCAN": 3.0, "r²SCAN+rVV10": 3.0, "PBEsol": 1.0, "HSE06": 1.0, "DD-PBE0": 1.0}}, "mean_charge_levels_over_the_valence_edge_eV": {"r²SCAN": {"+3/+1": 0.07}, "r²SCAN+rVV10": {"+3/+1": 0.07}, "PBEsol": {"+3/+1": 0.01}, "HSE06": {"+3/+1": 0.27}, "DD-PBE0": {"+3/+1": 0.21}}, "methods_agree_on": {"the_stablest_charge": true, "the_sign_from_its_crystal": true, "the_sign_from_the_free_atom": true}, "by_charge": {"+1": {"mean_from_its_crystal_eV": {"r²SCAN+rVV10": -2.23, "PBEsol": -1.99}, "mean_from_the_free_atom_eV": {"r²SCAN": -5.98, "r²SCAN+rVV10": -6.44, "PBEsol": -6.74, "HSE06": -5.84, "DD-PBE0": -5.9}, "r²SCAN_lowest_sites": {"cell 1": {"from_its_crystal_eV": -2.1, "charge_correction_in_that_eV": 0.2, "film's_bonds_changed": {"broken": {"Si–Si": 2}, "made": {"Si–Si": 1}}, "neighbours_Å": "Si 2.85, Si 2.97, Si 3.10, Si 3.21, Si 3.24, Si 3.25, Si 3.26, Si 3.32, Si 3.35, Si 3.36", "cell's_moment_μB": 0}, "cell 2": {"from_its_crystal_eV": -1.51, "charge_correction_in_that_eV": 0.2, "film's_bonds_changed": {"broken": {"Si–Si": 1}}, "neighbours_Å": "Si 2.84, Si 3.02, Si 3.06, Si 3.07, Si 3.14, Si 3.20, Si 3.32, Si 3.35, Si 3.44, Si 3.49", "cell's_moment_μB": 0, "highest_filled_level": {"over_the_film's_valence_edge_eV": 0.17, "share_on_the_guest": 0.12}, "atoms_within_3.6_Å_of_the_guest_xyz": "Si 0.68 2.52 1.12; Si 2.92 0.34 0.67; Si 0.91 -2.62 -1.31; Si -2.07 -0.15 2.27; Si 0.40 1.39 -2.79; Si 2.56 -1.89 0.32; Si 1.22 2.87 -1.14; Si 0.25 -1.15 -3.14; Si -2.31 -2.26 1.18; Si 0.04 -0.67 3.42"}, "cell 3": {"charge_correction_in_that_eV": 0.27, "film's_bonds_changed": {"broken": {"Si–Si": 6}, "made": {"Si–Si": 5}}, "neighbours_Å": "H 2.52, H 2.52, H 2.58, H 2.59, H 2.60, H 2.63, H 2.65, Si 3.22, Si 3.26", "cell's_moment_μB": 0}}}, "+2": {"mean_from_its_crystal_eV": {"r²SCAN": -1.32, "r²SCAN+rVV10": -1.5, "PBEsol": -1.28}, "mean_from_the_free_atom_eV": {"r²SCAN": -5.25, "r²SCAN+rVV10": -5.72, "PBEsol": -6.02, "HSE06": -5.08, "DD-PBE0": -5.15}, "r²SCAN_lowest_sites": {"cell 1": {"from_its_crystal_eV": -1.5, "charge_correction_in_that_eV": 0.61, "film's_bonds_changed": {"broken": {"Si–Si": 2}, "made": {"Si–Si": 1}}, "neighbours_Å": "Si 2.86, Si 2.97, Si 3.21, Si 3.21, Si 3.22, Si 3.28, Si 3.29, Si 3.30, Si 3.32, Si 3.36", "cell's_moment_μB": 1.0, "guest's_Hirshfeld_moment_μB": 0.05}, "cell 2": {"from_its_crystal_eV": -1.1, "charge_correction_in_that_eV": 0.63, "film's_bonds_changed": "none", "neighbours_Å": "Si 2.92, Si 3.05, Si 3.08, Si 3.13, Si 3.19, Si 3.30, Si 3.32, Si 3.38", "cell's_moment_μB": 1.0, "guest's_Hirshfeld_moment_μB": 0.19, "atoms_within_3.6_Å_of_the_guest_xyz": "Si 1.13 2.41 1.21; Si -1.78 -0.24 2.46; Si 0.79 1.32 -2.67; Si 1.15 -2.67 -1.17; Si 3.06 0.41 0.81; Si 0.58 -1.21 -3.02; Si 2.70 -1.87 0.47; Si -2.01 -2.34 1.36; Si 1.59 2.84 -1.05; Si -2.76 1.68 1.44"}, "cell 3": {"from_its_crystal_eV": -1.36, "charge_correction_in_that_eV": 0.74, "film's_bonds_changed": {"broken": {"Si–Si": 4}, "made": {"Si–Si": 4}}, "neighbours_Å": "H 2.50, H 2.51, H 2.58, H 2.60, H 2.61, H 2.63, H 2.64, Si 3.22, Si 3.23", "cell's_moment_μB": 1.0, "guest's_Hirshfeld_moment_μB": 0.09, "atoms_within_3.6_Å_of_the_guest_xyz": "H -0.94 -1.99 -1.19; H -0.73 0.77 2.28; H 0.85 -1.21 -2.11; H 0.63 -2.25 1.12; H -2.42 0.77 0.58; H -1.61 -0.99 1.83; H 0.57 2.57 -0.17; Si -0.68 2.90 -1.01; Si 3.02 0.88 -0.70; Si -2.45 -1.78 -1.09; Si -0.84 1.34 -2.81; Si -2.57 2.25 0.23; Si 0.70 -0.33 -3.34; Si -2.71 -1.82 1.21"}}}, "+3": {"mean_from_its_crystal_eV": {"r²SCAN": -0.92, "r²SCAN+rVV10": -1.11, "PBEsol": -0.96}, "mean_from_the_free_atom_eV": {"r²SCAN": -4.85, "r²SCAN+rVV10": -5.33, "PBEsol": -5.71, "HSE06": -4.73, "DD-PBE0": -4.81}, "r²SCAN_lowest_sites": {"cell 1": {"from_its_crystal_eV": -0.87, "charge_correction_in_that_eV": 1.28, "film's_bonds_changed": "none", "neighbours_Å": "Si 2.92, Si 3.01, Si 3.13, Si 3.14, Si 3.14, Si 3.21, Si 3.21, Si 3.22, Si 3.44", "cell's_moment_μB": 0}, "cell 2": {"from_its_crystal_eV": -0.74, "charge_correction_in_that_eV": 1.33, "film's_bonds_changed": "none", "neighbours_Å": "H 2.40, H 2.42, H 2.62, Si 3.16, Si 3.18, Si 3.23, Si 3.23, Si 3.25, Si 3.27, Si 3.28, Si 3.61", "cell's_moment_μB": 0, "atoms_within_3.6_Å_of_the_guest_xyz": "H 1.84 0.17 1.53; H 2.16 -0.60 -0.89; H 1.54 -2.08 0.40; Si 1.13 0.66 2.80; Si -2.66 -0.67 1.58; Si -0.13 -1.23 -2.92; H 2.42 2.08 0.15; Si -0.60 2.65 -1.74; Si -0.93 -2.81 -1.30; Si -0.75 -0.63 3.10; Si -1.42 0.74 -2.85; Si -1.30 2.95 0.58; Si 2.13 -1.27 -2.26; Si 0.68 -3.32 0.26"}, "cell 3": {"from_its_crystal_eV": -1.15, "charge_correction_in_that_eV": 1.42, "film's_bonds_changed": {"broken": {"Si–Si": 4}, "made": {"Si–Si": 4}}, "neighbours_Å": "H 2.48, H 2.50, H 2.56, H 2.57, H 2.59, H 2.60, H 2.67, Si 3.21, Si 3.30", "cell's_moment_μB": 0, "atoms_within_3.6_Å_of_the_guest_xyz": "H -0.89 -1.98 -1.20; H -0.66 0.79 2.28; H -2.35 0.80 0.60; H -1.53 -0.97 1.83; H 0.70 -2.23 1.12; H 0.94 -1.18 -2.11; H 0.64 2.58 -0.18; Si -0.60 2.93 -1.00; Si -2.41 -1.76 -1.08; Si -0.78 1.36 -2.80; Si 3.09 0.92 -0.68; Si -2.50 2.28 0.25; Si -2.64 -1.81 1.22; Si 0.76 -0.31 -3.35"}}}}, "charges_with_no_value": {"0": "In r²SCAN much of the spin lies in the film, away from the guest, in most or all of the cells."}, "doubts": ["Some of these results are doubtful; see the notes after them."], "notes_on_the_results": {"doubts": ["At charge +1 in cell 3, the film ends 0.17 eV lower in r²SCAN once the guest is taken out again, and that gain isn't counted.", "At charge +2 in cell 3, in r²SCAN, r²SCAN+rVV10, PBEsol, HSE06 and DD-PBE0, an electron lies in the film, away from the guest.", "At charge +2 in cell 3, the program questions the state or energy in HSE06 and DD-PBE0 (gap_may_close).", "At charge +2 in cell 3, the film ends 1.07 eV lower in r²SCAN once the guest is taken out again, and that gain isn't counted.", "At charge +3 in cell 3, the film ends 1.07 eV lower in r²SCAN once the guest is taken out again, and that gain isn't counted.", "At charge +3, the cells' sites rank quite differently in PBEsol than in r²SCAN, so the mean there is probably too high, and its levels unsure."]}, "run_times": ["the guest's starting places, by geometry alone, 3 runs: 16 to 18 s each on 4 vCPUs (AMD EPYC).", "relaxations with a learned potential, and not DFT, 24 runs (121 atoms): 2 to 20 s each on one shared H100.", "relaxations at each charge, in r²SCAN at the searches' cutoff, in our DFT code, 3 runs (121 atoms): 88 to 145 s each on one H200.", "single points in r²SCAN, then r²SCAN+rVV10, then PBEsol, with the search for lower states, in our DFT code, 12 runs (120 to 121 atoms): 88 to 838 s each on 8 vCPUs (AMD EPYC, AMD EPYC 9755, Intel Xeon).", "single points in HSE06, then DD-PBE0, with the search for lower states, in our DFT code, 3 runs (120 atoms): 24 to 35 s each on one H200.", "relaxations of the film with the guest taken out, in r²SCAN at the searches' cutoff, in our DFT code, 3 runs (120 atoms): 1,033 to 5,256 s each on 4 vCPUs (AMD EPYC, Intel Xeon).", "single points in r²SCAN, with the search for lower states, in our DFT code, 2 runs (120 atoms): 625 to 690 s each on 8 vCPUs (Intel Xeon).", "single points in HSE06, then DD-PBE0, with the search for lower states, in our DFT code, 3 runs (121 atoms): 324 to 1,390 s each on 16 vCPUs (AMD EPYC, Intel Xeon).", "single points in HSE06, then DD-PBE0, with the search for lower states, in our DFT code, 6 runs (121 atoms): 28 to 43 s each on one H100.", "relaxations at each charge, in r²SCAN at the searches' cutoff, in our DFT code (121 atoms): 1,315 s on 4 vCPUs (Intel Xeon).", "the free atom in r²SCAN, in our DFT code (1 atoms): 119 s on 8 vCPUs (AMD EPYC).", "the free atom in r²SCAN+rVV10, in our DFT code (1 atoms): 150 s on 8 vCPUs (AMD EPYC).", "the free atom in PBEsol, in our DFT code (1 atoms): 238 s on 8 vCPUs (AMD EPYC).", "the free atom in HSE06, in our DFT code (1 atoms): 66 s on 8 vCPUs (AMD EPYC).", "the free atom in DD-PBE0, in our DFT code (1 atoms): 525 s on 8 vCPUs (Intel Xeon).", "the guest's own crystal, relaxed in r²SCAN, in our DFT code (1 atoms): 37 s on 8 vCPUs (AMD EPYC).", "the guest's own crystal, relaxed in r²SCAN+rVV10, in our DFT code (1 atoms): 22 s on 8 vCPUs (AMD EPYC).", "the guest's own crystal, relaxed in PBEsol, in our DFT code (1 atoms): 11 s on 8 vCPUs (AMD EPYC)."]}